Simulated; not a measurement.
{"formula": "KCdAs", "space_group": "P4/nmm", "property": "infrared spectrum", "method": {"name": "r²SCAN+rVV10, from the harmonic vibrations at Γ and the Born charges, with the response to a field in r²SCAN", "program": "dft", "known_error": "In our tests of r²SCAN on 200 measured infrared and Raman lines of 41 crystals, half of the frequencies were within 1.6% and nine in ten within 7%, soft ones worst, but no intensity was compared with a measurement."}, "notes": ["By symmetry, the optical modes are 2A1g + B1g + 3Eg, seen in Raman spectra alone; and 2A2u + 2Eu, seen in infrared spectra alone.", "Only a few kinds of bond are examined in naming a mode's motion, so it may also stretch others.", "The lines are at their harmonic, transverse frequencies. Stability away from Γ wasn't calculated. Intensities are areas, averaged over directions and for a mole of the formula as it's written. A relative one has the largest as 100, and is null where symmetry forbids the line. Brackets give the direction of the field that is absorbed. Only the main shares of the kinetic energy are given."], "caution": "The crystal's structure or ground state is in some doubt; see the notes after the results.", "values": {"infrared_active_lines": 4, "strongest_line_cm-1": 131, "its_intensity_km_per_mol": 421, "total_intensity_km_per_mol": 561, "highest_polar_longitudinal_frequency_cm-1": 190, "lines": [{"frequency_cm-1": 71, "symmetry": "Eg", "relative_intensity": null, "raman_active": true, "kinetic_energy": "As 53%, Cd 39%"}, {"frequency_cm-1": 92, "symmetry": "B1g", "relative_intensity": null, "raman_active": true, "kinetic_energy": "Cd 100%"}, {"frequency_cm-1": 95, "symmetry": "Eu (⊥ c)", "relative_intensity": 9, "raman_active": false, "kinetic_energy": "K 52%, Cd 41%"}, {"frequency_cm-1": 106, "symmetry": "Eg", "relative_intensity": null, "raman_active": true, "kinetic_energy": "K 71%, Cd 28%"}, {"frequency_cm-1": 125, "symmetry": "A2u (∥ c)", "relative_intensity": 17, "raman_active": false, "kinetic_energy": "K 80%, As 16%"}, {"frequency_cm-1": 131, "symmetry": "Eu (⊥ c)", "relative_intensity": 100, "raman_active": false, "kinetic_energy": "As 60%, K 30%", "motion": "stretches Cd–As"}, {"frequency_cm-1": 134, "symmetry": "A1g", "relative_intensity": null, "raman_active": true, "kinetic_energy": "K 100%"}, {"frequency_cm-1": 154, "symmetry": "Eg", "relative_intensity": null, "raman_active": true, "kinetic_energy": "As 46%, Cd 34%, K 21%", "motion": "stretches Cd–As"}, {"frequency_cm-1": 162, "symmetry": "A1g", "relative_intensity": null, "raman_active": true, "kinetic_energy": "As 100%", "motion": "stretches Cd–As"}, {"frequency_cm-1": 178, "symmetry": "A2u (∥ c)", "relative_intensity": 7, "raman_active": false, "kinetic_energy": "As 51%, Cd 46%", "motion": "stretches Cd–As"}]}, "structure": {"origin_choice": 2, "cell": {"a": 4.538, "c": 7.852}, "sites": [["K", "2c", 0.25, 0.25, 0.3506], ["Cd", "2a", 0.75, 0.25, 0], ["As", "2c", 0.25, 0.25, 0.7919]], "relaxed_in": "r²SCAN+rVV10", "starting_structure": "a calculated one from the Materials Project"}, "ground_state": {"method": "r²SCAN+rVV10", "program": "dft", "energy_above_hull_meV_per_atom": 0, "magnetic_order": "none"}, "notes_on_the_results": {"notes": ["The Born charges, as means over directions and each element's atoms, are 1.09 for K, 1.87 for Cd and −2.96 for As. A line's dipole needn't follow from the mean Born charges, since their principal values run from 0.65 to 2.47 for Cd and from −3.44 to −2.00 for As.", "The remaining notes are on the crystal's structure and ground state.", "At its size, the gap in r²SCAN+rVV10 is typically 20 to 40% too narrow, by our tests, and can be under half the real one."]}, "run_times": {"this_property": ["r²SCAN+rVV10 finite-difference Γ-point phonons with their ground state (6 atoms, 216 k-points): 33 s on 16 vCPUs (Intel Xeon).", "r²SCAN DFPT permittivity and Born charges with their ground state (6 atoms, 216 k-points, further k-points of its own for the field's response): 2.0 min on 4 vCPUs (Intel Xeon 6975P-C).", "Together these used 17 vCPU-minutes."]}}